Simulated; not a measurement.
{"material": "monolayer WSSe (Se side down) on Hf(0001)", "family": "contacts to monolayer semiconductors", "design": {"channel": "Se-down-WSSe", "contact": "Hf", "face": null}, "system": "monolayer WSSe (Se side down) on Hf(0001)", "channel": "WSSe (Se side down)", "contact": "Hf", "contact_structure": "hcp", "contact_face": "(0001)", "method": "One unstrained sheet on a slab of the contact, relaxed in r²SCAN+rVV10 by our DFT code, with 0.1 eV of Gaussian smearing, from a structure that the learned potential PET-MAD had chosen and relaxed. The free sheet's HSE06 band edges, with spin–orbit shifts from r²SCAN in VASP, are placed by the electrostatic potential at the sheet's innermost atoms. The values are the cells' weighted mean.", "check_against_measurements": {"summary": "Against published spectra of 18 monolayers on clean conductors (such as those of Bruix et al.), hole barriers were 0.20 eV off (root mean square, and 0.64 at worst), and the change from one channel to another 0.13 eV off, while three monolayer transistors' electron barriers (Xing et al. and Liu et al.) were 0.16 to 0.63 eV under the calculated ones. The change from one contact to another is much less sure: in those spectra it was 0.23 eV off, no better than predicting no change (0.20), and in devices, mostly of thicker flakes that were calculated as one sheet, it was 0.34 eV off against 0.42, a gain that rests on one laboratory's series, with only 5 of 14 large calculated changes measured at half their size or more. One more measured contact gave no result, as its relaxation didn't settle. A later comparison, with one spectrum each of MoSSe, WSSe, PtTe₂, phosphorene, arsenene and PbI₂ (such as that of Sakano et al.), was worse: their hole barriers were 0.38 eV off (0.73 for phosphorene), and a change of channel 0.41 eV, against 0.73 for predicting none. Beyond those, only the dichalcogenides of Mo and W, PtSe₂, InSe and GaSe were compared. The other properties, the metallic compounds and most of the other contacts weren't.", "properties": {"electron barrier": {"bar": "missed, with an error of 0.23 eV in a change of contact in spectra, against 0.20 for predicting no change, though it met the bar in devices and, over all the spectra, for a change of channel", "least_change_taken_as_resolved": "0.45 eV"}, "hole barrier": {"bar": "missed, with an error of 0.23 eV in a change of contact in spectra, against 0.20 for predicting no change, though it met the bar in devices and, over all the spectra, for a change of channel", "least_change_taken_as_resolved": "0.45 eV"}}, "failed": {"a barrier's change between two contacts, against spectra": "an error in a change of 0.23 eV, against a bar of 0.40 and 0.20 for predicting no change, though it beat that against devices"}}, "limits": "This is an ideal, clean and static contact to an undoped sheet, unlike a metal that is evaporated straight onto one. The free sheet's edges are moved rigidly, which leaves out the contact's screening of the gap and the mixing of their states. Barriers read from transistors can be far lower. Only pure Fe, Co and Ni have spin, and no charge density wave is looked for, though a contact's free top layer can relax into one. The sheet can shift one thin slab's work function by up to about 0.3 eV.", "notes": ["its edges are moved with the potential at its middle, so once carriers enter a band that lies on one side, the barriers can be off by about 0.3 eV"], "caution": "Some of these results are doubtful; see the notes after them.", "definitions": "The electron barrier is the sheet's conduction edge less the Fermi level, and the hole barrier the Fermi level less its valence edge. The spacing is between the two facing planes of atoms. The work of separation parts the two without letting either relax.", "free_sheet": {"structure": "Janus 2H", "lattice_A": [3.233, 3.233], "ionisation_energy_eV": 5.216, "electron_affinity_eV": 3.286}, "values": {"electron_barrier_eV": 0.686, "hole_barrier_eV": 1.244, "work_function_of_slab_underside_eV": 4.519, "vacuum_level_change_on_adding_sheet_eV": 0.146, "rigid_work_of_separation_J_per_m2": 1.8, "spacing_between_outer_planes_A": 2.076}, "cells": [{"contact_thickness": "4 planes", "contact_strains": [0.015, 0.015], "area_A2": 9.05, "weight": 0.5, "values": {"electron_barrier_eV": 0.685, "hole_barrier_eV": 1.245, "work_function_of_slab_underside_eV": 4.513, "vacuum_level_change_on_adding_sheet_eV": 0.151, "rigid_work_of_separation_J_per_m2": 1.785, "spacing_between_outer_planes_A": 2.079}, "largest_force_eV_per_A": 0.032, "structure_from_learned_potential": {"cell_A": [[3.233, 0.0, 0.0], [-1.616, 2.8, 0.0], [0.0, 0.0, 26.816]], "symbols": ["W", "S", "Se", "Hf", "Hf", "Hf", "Hf"], "positions_A": [[1.631, 2.786, 18.3], [1.632, 4.652, 19.816], [1.632, 4.654, 16.502], [0.018, -0.009, 14.451], [0.0, 1.867, 12.004], [0.0, 0.0, 9.4], [0.0, 1.867, 7.0]]}, "structure_after_dft": {"cell_A": [[3.233, 0.0, 0.0], [-1.616, 2.8, 0.0], [0.0, 0.0, 26.816]], "symbols": ["W", "S", "Se", "Hf", "Hf", "Hf", "Hf"], "positions_A": [[1.615, 2.8, 18.273], [1.615, 4.667, 19.796], [1.614, 4.667, 16.487], [-0.005, 0.001, 14.409], [0.0, 1.867, 11.998], [0.0, 0.0, 9.384], [0.0, 1.867, 7.055]]}}, {"contact_thickness": "5 planes", "contact_strains": [0.015, 0.015], "area_A2": 9.05, "weight": 0.5, "values": {"electron_barrier_eV": 0.687, "hole_barrier_eV": 1.243, "work_function_of_slab_underside_eV": 4.525, "vacuum_level_change_on_adding_sheet_eV": 0.141, "rigid_work_of_separation_J_per_m2": 1.814, "spacing_between_outer_planes_A": 2.074}, "largest_force_eV_per_A": 0.033, "structure_from_learned_potential": {"cell_A": [[3.233, 0.0, 0.0], [-1.616, 2.8, 0.0], [0.0, 0.0, 29.332]], "symbols": ["W", "S", "Se", "Hf", "Hf", "Hf", "Hf", "Hf"], "positions_A": [[0.013, -0.016, 20.817], [0.013, 1.85, 22.332], [0.014, 1.853, 19.019], [0.017, -0.01, 16.97], [0.0, 1.867, 14.505], [0.0, 0.0, 11.971], [0.0, 1.867, 9.404], [0.0, 0.0, 7.0]]}, "structure_after_dft": {"cell_A": [[3.233, 0.0, 0.0], [-1.616, 2.8, 0.0], [0.0, 0.0, 29.332]], "symbols": ["W", "S", "Se", "Hf", "Hf", "Hf", "Hf", "Hf"], "positions_A": [[-0.001, -0.001, 20.775], [-0.001, 1.866, 22.297], [-0.002, 1.866, 18.99], [-0.004, 0.001, 16.916], [0.0, 1.867, 14.486], [0.0, 0.0, 11.977], [0.0, 1.867, 9.427], [0.0, 0.0, 7.084]]}}], "notes_on_the_results": {"notes": ["the sheet is polar, so its ionisation energy and affinity are those of the side that faces the contact; on the free sheet's far side the vacuum level differs from that side's by +0.71 eV, in r²SCAN", "the sheet is chemically bound, by over 1 J/m², so mixed states may lie in its gap, and the barriers only say where the free sheet's edges would lie"]}, "run_times": ["starting structure from the learned potential PET-MAD, 2 runs (7 to 8 atoms): 19 to 26 s each on 16 vCPUs (AMD EPYC).", "r²SCAN+rVV10 relaxation in our DFT code, 2 runs (7 to 8 atoms): 18 s each on 16 vCPUs (AMD EPYC).", "r²SCAN+rVV10 single point in our DFT code, 2 runs (7 to 8 atoms): 21 s each on 16 vCPUs (AMD EPYC).", "r²SCAN+rVV10 single points on the whole and its two parts in our DFT code, 2 runs (7 to 8 atoms): 34 to 39 s each on 16 vCPUs (Intel Xeon)."]}